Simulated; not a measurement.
{"formula": "Tb2Au5F21", "space_group": "P-1", "property": "band gap", "method": {"name": "HSE06, without phonons or spin–orbit coupling, but for the values that name the coupling", "program": "our DFT code", "known_error": "In our one test on a compound with trivalent Cu, Ag or Au, the mixed-valent AgO, HSE06's gap was a few tenths of an eV narrower than the measured one, though it often overstates other metals' gaps between d levels."}, "notes": ["If this gap lies between the filled and the empty d levels of Au, excitations within that shell can absorb light far below it.", "Real 4f levels can lie within the gap, and absorb light below it.", "Coordinates of k are in the reciprocal axes of the conventional cell.", "The remaining notes are on the crystal's structure and ground state.", "Tb is calculated as trivalent, with its 4f electrons held in the core, so their moment and levels are left out. Its PAW file is pslibrary's, regenerated with an added f projector that was set by agreement with VASP.", "The ground state's values with spin–orbit coupling are our DFT code's without it, plus the changes that VASP finds in r²SCAN, since our DFT code can't add it with our PAW files that hold 4f electrons in the core."], "caution": "The crystal's structure or ground state is in some doubt; see the notes after the results.", "structure": {"cell": {"a": 7.848, "b": 9.049, "c": 11.883, "alpha": 89.11, "beta": 87.04, "gamma": 87.2}, "sites": [["Tb", "2i", 0.1661, 0.1834, -0.0026], ["Tb", "2i", 0.1782, 0.3117, 0.4942], ["Au", "2i", 0.0576, 0.5077, 0.7876], ["Au", "2i", 0.0606, 0.9813, 0.7007], ["Au", "2i", 0.3152, 0.7209, 0.4052], ["Au", "2i", 0.3363, 0.7759, 0.0938], ["Au", "2i", 0.471, 0.7487, 0.7616], ["F", "1a", 0, 0, 0], ["F", "1g", 0, 0.5, 0.5], ["F", "2i", 0.0073, 0.1409, 0.4201], ["F", "2i", 0.0727, 0.398, 0.0891], ["F", "2i", 0.0836, 0.1207, 0.1889], ["F", "2i", 0.0937, 0.3848, 0.3103], ["F", "2i", 0.0736, 0.7239, 0.3753], ["F", "2i", 0.0995, 0.7322, 0.0735], ["F", "2i", 0.1455, 0.1086, 0.8115], ["F", "2i", 0.2006, 0.4153, 0.6686], ["F", "2i", 0.2052, 0.0835, 0.592], ["F", "2i", 0.2033, 0.3983, 0.8892], ["F", "2i", 0.2854, 0.7154, 0.8674], ["F", "2i", 0.3153, 0.7396, 0.6444], ["F", "2i", 0.3256, 0.9661, 0.0138], ["F", "2i", 0.3357, 0.5089, 0.4432], ["F", "2i", 0.3039, 0.9231, 0.3602], ["F", "2i", 0.3556, 0.5938, 0.1761], ["F", "2i", 0.3477, 0.2116, 0.3511], ["F", "2i", 0.3788, 0.2425, 0.1121], ["F", "2i", 0.4281, 0.1859, 0.884], ["F", "2i", 0.4458, 0.2682, 0.565]], "relaxed_in": "r²SCAN", "starting_structure": "a measured one from the Crystallography Open Database"}, "values": {"band_gap_eV": 4.05, "gap_type": "direct", "valence_top_at": "Γ", "conduction_bottom_at": "Γ", "least_direct_gap_eV": 4.05, "band_gap_with_spin_orbit_eV": 3.91, "least_direct_gap_with_spin_orbit_eV": 3.91}, "ground_state": {"method": "r²SCAN", "program": "our DFT code", "energy_above_hull_meV_per_atom": 0, "band_gap_eV": 2.38, "band_gap_with_spin_orbit_eV": 2.24, "magnetic_order_without_4f_moments": "none"}, "notes_on_the_results": {"notes": ["The valence bands are as high at a point near k = (0.17, −0.34, 0.09), to within 0.01 eV.", "The gap with spin–orbit coupling is HSE06's, less the 0.14 eV that the coupling takes from the gap in VASP's r²SCAN on this structure. That is only an estimate, and may be too wide, since VASP's band edges weren't searched for. The least direct gap with it is estimated in the same way. The coupling can't be added in our DFT code, since our PAW files with 4f electrons in the core are only scalar-relativistic.", "In hindsight, the test on AgO probably shows no error of HSE06's.", "The remaining notes are on the crystal's structure and ground state.", "Tb's filled 4f level can really lie above the anions' bands, and narrow the gap greatly. Tb₂O₃'s measured optical gap is 3.8 eV (quoted by Gillen et al., arXiv:1208.0503), while in our test HSE06 gave 5.1 with Tb's 4f shell frozen.", "The ground state's band edges weren't searched for again with spin–orbit coupling, so its gap with that may be too wide."]}, "run_times": {"this_property": ["Our DFT code, HSE06 single point with band energies (56 atoms, 12 k-points, bands at 9 k-points): 21 min on 32 vCPUs (AMD EPYC)."]}}